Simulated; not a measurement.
{"formula": "Ag2Hg7P8I6", "space_group": "C2/m", "property": "band gap", "method": {"name": "HSE06, without phonons or spin–orbit coupling, but for the values that name the coupling", "program": "dft", "known_error": "In our tests on 80 compounds of Cu or Ag, HSE06 missed the measured gap by 0.35 eV on average, and was usually too narrow."}, "notes": ["HSE06's band edges were sought on its k-mesh, at points where the ground state's bands lie at or near their edges, and where its own levels pointed to a narrower gap. So a place that symmetry doesn't fix is usually taken from those bands, and is only rough.", "The change that spin–orbit coupling makes to the gap is from HSE06 made self-consistent with it.", "Coordinates of k are in the reciprocal axes of the conventional cell."], "values": {"band_gap_eV": 1.4, "gap_type": "indirect", "valence_top_at": "near k = (0, 0.5, 0.5)", "conduction_bottom_at": "near k = (0.77, 0, −0.4)", "least_direct_gap_eV": 1.51, "least_direct_gap_at": "zone-boundary point k = (1, 0, −0.5)", "band_gap_with_spin_orbit_eV": 1.41, "least_direct_gap_with_spin_orbit_eV": 1.46}, "structure": {"cell": {"a": 13.153, "b": 11.06, "c": 8.396, "beta": 102.2}, "sites": [["Ag", "4e", 0.25, 0.25, 0], ["Hg", "2c", 0, 0, 0.5], ["Hg", "4i", 0.2713, 0, 0.3702], ["Hg", "8j", 0.0486, 0.3183, 0.2652], ["P", "4i", 0.0852, 0, 0.2433], ["P", "4i", 0.4377, 0, 0.566], ["P", "8j", 0.0795, 0.1581, 0.0792], ["I", "4i", 0.3538, 0, 0.0342], ["I", "8j", 0.162, 0.1978, 0.6491]], "relaxed_in": "r²SCAN+rVV10", "starting_structure": "a measured one from the Crystallography Open Database"}, "ground_state": {"method": "r²SCAN+rVV10", "program": "dft", "energy_above_hull_meV_per_atom": 0, "band_gap_eV": 0.94, "band_gap_with_spin_orbit_eV": 0.94, "magnetic_order": "none"}, "run_times": {"this_property": ["HSE06 single point with band energies (23 atoms, 32 k-points, bands at 2 k-points): 53 s on 32 vCPUs (AMD EPYC).", "HSE06 single point with band energies (23 atoms, 9 k-points, bands at 4 k-points): 38 s on 16 vCPUs (AMD EPYC).", "HSE06 single point (23 atoms, 32 k-points): 43 s on 32 vCPUs (AMD EPYC).", "HSE06+SOC single point with band energies (23 atoms, 9 k-points, bands at 4 k-points): 2.9 min on 32 vCPUs (AMD EPYC).", "Together these used 2.6 vCPU-hours."]}}